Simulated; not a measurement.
{"formula": "Sc2Si2O7", "space_group": "Fd-3m", "property": "point defect", "of": {"defect": "P on Si's site"}, "method": {"name": "DD-RSH-CAM supercell at one k-point, with the atoms held where r²SCAN left them after a search in PBEsol, and corrected for its size", "program": "VASP 6.6.1, with our DFT code for the band gap and the permittivities, and pydefect 0.10.1 for the correction", "known_error": "Seventeen donors' levels were 0.19 eV from measured ones on average, but the six deeper than 0.1 eV were 0.4 off and the worst 1.7."}, "notes": ["Charges from +1 to −1 were calculated, in a supercell of 88 atoms whose images lie 9.3 Å apart. There, at one mean-value k-point, away from Γ, VASP relaxed ten defect structures with PBEsol, and then, with r²SCAN, the best at each charge that the defect held. A relaxation stops, often at its first step in the second functional, once it is predicted to gain under 4 meV more in the first or 8 meV in the second, and that gain is counted. One that runs out of steps may have up to 50 meV left. The size correction (after Kumagai and Oba) uses a static permittivity of 23.", "Only the nearest neighbours are listed, so longer bonds may be left out.", "In our tests on nine oxides of Zn, Cd or main-group metals, DD-RSH-CAM's gap was always wider than the measured one, by 0.7 eV on average. So this gap may be too wide, and levels may lie nearer one edge or both than is given.", "The remaining notes are on the crystal's structure and ground state.", "The measured crystal that matches it was made under high pressure, and may be only metastable at normal pressure.", "A real form can lie above another if it is made at high pressure or temperature. DFT can also misrank two forms, as r²SCAN puts rutile above anatase, and hcp Co above bcc.", "The gap in r²SCAN is typically 20 to 30% too narrow, by our tests."], "caution": "Some of these results are doubtful; see the notes after them.", "values": {"host_band_gap_eV": 7.25, "stable_charges": null, "transition_levels": [{"charges": "+1/-1", "above_valence_band_eV": null, "below_conduction_band_eV": null}]}, "structure": {"origin_choice": 2, "cell": {"a": 9.286}, "sites": [["Sc", "16c", 0, 0, 0], ["Si", "16d", 0.5, 0.5, 0.5], ["O", "8a", 0.125, 0.125, 0.125], ["O", "48f", 0.4261, 0.125, 0.125]], "relaxed_in": "r²SCAN", "starting_structure": "a measured one from the Crystallography Open Database"}, "ground_state": {"method": "r²SCAN", "program": "our DFT code", "energy_above_hull_meV_per_atom": 68, "magnetic_order": "none"}, "notes_on_the_results": {"notes": ["VASP then ran DD-RSH-CAM on three of the defect's structures and on the perfect cell, with the atoms held. Those are the states that were stable in r²SCAN or might become so, and the hybrid hasn't tested any other charge. The valence-band top is the perfect cell's highest level, moved by r²SCAN's step from its k-point to the true top, and the gap of 7.2 eV is DD-RSH-CAM's by our DFT code. DD-RSH-CAM's share of exact exchange falls from 100% at short range to 24% at long range, which is the inverse of the crystal's electronic permittivity, and is half way between at 0.3 Å.", "The study in r²SCAN has these doubts. An electron traps itself beside it by 0.71 eV, and in the perfect crystal by 0.60 eV, so the defect hardly binds it, and the energy and levels at a charge of 0 aren't counted. The hybrid ran only on its structures, so a level beside a charge of 0 isn't settled here either.", "As the Fermi level rises through the gap, the defect's charge seems to go from +1 to −1. (+1/−1) isn't settled, and came out 6.42 eV above the valence-band top and 0.83 eV below the conduction-band bottom. It takes more than one electron at once (negative U), and there the charge 0 lies 0.10 eV higher.", "Counting from the valence-band top, the study from r²SCAN's energies, in HSE06's gap of 5.7 eV, has (+1/0) at 4.96 eV. That puts (+1/0) 0.71 eV below HSE06's conduction-band bottom. That study's energy at a charge of 0 isn't plain r²SCAN's, whose self-interaction tends to spread a carrier. The trapped electron's energy is taken from its orbital, as calculated in the same structure without that carrier. Not all of that study's levels are settled.", "At a charge of +1, it has 6 O at 1.72 Å, where Si had 6 O at 1.78 Å. At a charge of −1, it has 3 O at 1.71 Å, where Si had 6 O at 1.78 Å (of which 3 O are now 2.17 Å away).", "At a charge of −1, DD-RSH-CAM leaves a force of 0.8 eV/Å, net of any in the perfect cell, on an atom, so that state might gain up to some tenths of an eV by relaxing. With self-interaction taken out, the study in r²SCAN traps an electron 0.71 eV from the conduction-band bottom, at a charge of 0. Methods can differ by half an eV or more on such a carrier, even on one structure.", "No starting structure put a second electron into the first one's distortion, so a state with two may lie lower than any here, which would deepen its level or add one.", "The remaining notes are on the crystal's structure and ground state.", "The crystal lies 68 meV per atom above another structure of this formula, a measured one (COD 1528085) in space group C2/m."]}, "run_times": {"this_property": ["Our DFT code, r²SCAN DFPT permittivity and Born charges with their ground state (22 atoms, 4×4×4 k-mesh, further k-points of its own for the field's response): 9 s on 16 vCPUs (AMD EPYC).", "Our DFT code, RPA@r²SCAN dielectric matrix at one q-point with its ground state (22 atoms, 4 k-points, 835 empty bands, 150 eV screening cutoff): 15 s on 16 vCPUs (AMD EPYC).", "Our DFT code, DD-RSH-CAM single point (22 atoms, 3×3×3 k-mesh): 8 s on 16 vCPUs (Intel Xeon 6975P-C).", "Our DFT code, DD-RSH-CAM's screened stand-in single point with band energies (22 atoms, 3×3×3 k-mesh, bands at 3 k-points): 40 s on 16 vCPUs (AMD EPYC).", "Our DFT code, r²SCAN single point (22 atoms, 4×4×4 k-mesh): 7 s on 4 vCPUs (AMD EPYC).", "Our DFT code, HSE06 single point with band energies (22 atoms, 3×3×3 k-mesh, bands at 3 k-points): 28 s on 16 vCPUs (AMD EPYC).", "Our DFT code, r²SCAN single point with band energies (22 atoms, 5×5×5 k-mesh, bands at 4 k-points): 4 s on 4 vCPUs (Intel Xeon 6975P-C).", "Our DFT code, r²SCAN DFPT Γ-point phonons, permittivity and Born charges with their ground state (22 atoms, 4×4×4 k-mesh, further k-points of its own for the field's response): 33 s on 16 vCPUs (AMD EPYC).", "pydefect, finite-size charge corrections, 15 runs: 2 to 3 s each on 4 vCPUs (AMD EPYC), summing to 34 s.", "Its runs, timed or not, include those on the perfect crystal, and the semilocal search for the defect's structures."]}}